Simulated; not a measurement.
{"formula": "La2FeGa10", "space_group": "I4/mmm", "property": "magnetic moments under pressure", "method": {"name": "r²SCAN, from cells of slightly less and more volume with the shape and atoms relaxed, at 0 K", "program": "dft", "known_error": "In our tests of r²SCAN on three strongly magnetic metals, the net moment's fall with pressure was within 12% of the measured one in two of them, but three times too small in YFe₂, and in 29 crystals whose d ln m/d ln V was 1 or more, another meta-GGA found no magnetic order in half, and typically differed by a factor of two in the rest."}, "notes": ["The remaining notes are on the crystal's structure and ground state.", "r²SCAN can give a metal moments that are too large, or that the real one lacks, and can choose the wrong order."], "structure": {"cell": {"a": 4.37, "c": 26.23}, "sites": [["La", "4e", 0, 0, 0.144], ["Fe", "2a", 0, 0, 0], ["Ga", "4d", 0, 0.5, 0.25], ["Ga", "4e", 0, 0, 0.3027], ["Ga", "4e", 0, 0, 0.3959], ["Ga", "8g", 0, 0.5, 0.0497]], "relaxed_in": "r²SCAN", "starting_structure": "a calculated one, made by putting other elements into a structure from the Materials Project or the Crystallography Open Database and relaxing it with the learned potential PET-OMat"}, "values": {"log_moment_slope_with_log_volume": 0.89, "hydrostatic_bulk_modulus_GPa": 77.3}, "ground_state": {"method": "r²SCAN", "program": "dft", "energy_above_hull_meV_per_atom": 0, "magnetic_order": "antiferromagnetic"}, "notes_on_the_results": {"notes": ["With 2% less and more volume (steps of 0.02 in ln V), and the shape and atoms relaxed, in the same magnetic order, the pressure changes by +1.62 and −1.47 GPa, which is a bulk modulus of 77.3 GPa. Each 1% of volume changes a by 0.37% and c by 0.26%.", "The integral of the spin density's size, which is 0.22 μB per atom, changes by −1.78% when squeezed and by +1.76% when stretched, so d ln m/d ln V is 0.89."]}, "run_times": {"this_property": ["r²SCAN relaxation in a fixed cell, 8 runs (26 atoms, 216 k-points, spin-polarised): from 99 s (2 steps) to 3.1 min (3 steps) on 16 vCPUs (AMD EPYC), summing to 19 min."]}}